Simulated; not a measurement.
{"formula": "YMn4Al8", "space_group": "I4/mmm", "property": "surface energy and work function", "of": {"face": "(1 1 0)", "termination": "half a plane of Mn, with 2 Al at 0.99 Å beneath it as cut"}, "method": {"name": "r²SCAN on a slab", "program": "dft", "known_error": "In our r²SCAN tests on four faces of Fe and Ni, work functions were 0.25 to 1.0 eV too low, and Fe's mean surface energy matched measurement; other magnets' are untested."}, "notes": ["The slab was started in the crystal's magnetic order, and no other was tried at the face.", "The surface stress is rough: in our test on one face of a metal, it went from 0.8 to 1.9 N/m with the mesh and the thickness.", "The moments are sizes, for each element's outermost atoms, however deep those lie. Each is within a sphere whose radius is about 0.4 of its atom's shortest bond, so a change in that bond at the face changes the value by that alone.", "The cut leaves half of one plane on each side, and a face that ends in a whole plane can have very different values.", "The cut breaks 31.3 Al–Al (2.81 to 3.23 Å), 25.0 Mn–Al (2.57 to 2.69 Å) and 6.3 Y–Mn (3.39 Å) bonds per nm², for the two new faces together.", "The slab is bare and stoichiometric. A learned potential (PET-OMat) chose its cut and starting positions, from which r²SCAN relaxed it. A reconstruction may have been missed, and no other thickness was tried.", "The remaining notes are on the crystal's structure and ground state.", "A non-collinear magnetic order, of which none was calculated, may be lower.", "r²SCAN can give a metal moments that are too large, or that the real one lacks, and can choose the wrong order."], "caution": "The crystal's structure or ground state is in some doubt; see the notes after the results.", "structure": {"cell": {"a": 8.892, "c": 5.088}, "sites": [["Y", "2a", 0, 0, 0], ["Mn", "8f", 0.25, 0.25, 0.25], ["Al", "8i", 0.3421, 0, 0], ["Al", "8j", 0.2786, 0.5, 0]], "relaxed_in": "r²SCAN", "starting_structure": "a calculated one from the Materials Project", "slab": {"atoms": 52, "thickness_A": 12.6, "surface_cell": {"a": 5.09, "b": 12.58, "gamma": 90.0}}}, "values": {"surface_energy_J_per_m2": 1.77, "work_function_eV": 4.35, "tensile_surface_stress_averaged_over_directions_N_per_m": 0.9, "outer_atoms_move_out_from_slab_middle_A": {"Mn": 0.11}, "moment_within_spheres_of_topmost_atoms_μB": {"Mn": 3.87}, "their_moment_within_spheres_in_the_crystal_μB": {"Mn": 2.74}}, "ground_state": {"method": "r²SCAN", "program": "dft", "energy_above_hull_meV_per_atom": 0, "magnetic_order": "antiferromagnetic"}, "notes_on_the_results": {"notes": ["Another cut of this face gives 1.76 J/m², as the mean of its two sides.", "Another cut of this face gives 1.74 J/m², as the mean of its two sides.", "The remaining notes are on the crystal's structure and ground state.", "Against the structure on which the magnetic orders were first compared, the lowest one's relaxation strains the crystal by up to 2.3% and shifts atoms by up to 0.04 Å."]}, "run_times": {"this_property": ["The learned potential PET-OMat, first guess at the structure, which DFT may not use (26 atoms): 13 s on 4 vCPUs (AMD EPYC).", "The learned potential PET-OMat, screening and relaxations of candidate slabs, 4 runs: from 44 s (at most 96 atoms, 1 face) to 2.5 min (at most 191 atoms, 6 faces) on 16 vCPUs (Intel Xeon), summing to 5.4 min.", "r²SCAN relaxation in a fixed cell, 6 runs (spin-polarised, cell with vacuum): from 1.8 min (52 atoms, 24 k-points, 5 steps) to 6.8 min (78 atoms, 20 k-points, 5 steps) on 16 vCPUs (AMD EPYC), summing to 21 min.", "r²SCAN single point, 9 runs (spin-polarised): from 64 s (26 atoms, 616 k-points) to 7.8 min (78 atoms, 42 k-points, cell with vacuum) on 16 vCPUs (AMD EPYC), summing to 25 min.", "Together these used 14 vCPU-hours.", "These runs were for 6 cuts of its faces together."]}}